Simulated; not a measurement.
{"formula": "Li4Pr3Ge4", "space_group": "Immm", "property": "electron–phonon coupling and superconductivity", "method": {"name": "Harmonic phonons and their coupling to the electrons by linear response in r²SCAN, without spin–orbit coupling, and then the isotropic Eliashberg equations, with an assumed μ* of 0.13, the conventional value (arXiv:cond-mat/9604124), which we take at the phonons' root mean square energy", "program": "our DFT code", "known_error": "In our tests on 39 superconductors it gave 0.3 to 5.5 times the measured transition temperature, and typically 1.3 times, on 20 its λ was typically 1.5 times the value inferred from experiment, and a few metals that hardly superconduct, or don't, got transitions of up to 12 K, but no crystal in those tests has 4f moments."}, "notes": ["The mesh of phonons stands for a supercell 13 Å wide. The electrons' smearing of 0.4 eV, with which the phonons were calculated, can hide a weak charge-density wave. For the sums over the Fermi surface, the phonons and their coupling were interpolated onto a much denser mesh.", "The 4f moments of Pr, which would break the pairs and could remove any transition, are left out.", "A transition temperature of zero means that none was found down to 0.1 K.", "The remaining notes are on the crystal's structure and ground state.", "Pr is calculated as trivalent, with its 4f electrons held in the core, so their moment and levels are left out. Its PAW file is pslibrary's, regenerated with an added f projector that was set by agreement with VASP."], "caution": "Some of these results are doubtful; see the notes after them.", "values": {"electron_phonon_coupling_lambda": 0.27, "lambda_by_the_element_that_moves": {"Li": 0.04, "Pr": 0.1, "Ge": 0.14}, "three_lowest_branches_share_of_lambda_percent": 11, "most_strongly_coupled_share_of_the_zone_that_gives_half_of_lambda_percent": 26, "superconducting_temperature_without_4f_moments_K": 0.0, "superconducting_temperature_at_other_mu_star_without_4f_moments_K": {"0.10": 0, "0.16": 0}, "superconducting_temperature_anisotropic_without_4f_moments_K": 0.0, "sommerfeld_coefficient_with_phonon_enhancement_mJ_per_K2_per_mol_of_formula_units": 7.7, "states_of_both_spins_at_fermi_level_per_eV_per_atom": 0.23, "plasma_energy_eV": 2.7, "root_mean_square_fermi_speed_1e6_m_per_s": 0.5, "coupling_weighted_logarithmic_mean_phonon_energy_meV": 15, "coupling_weighted_root_mean_square_phonon_energy_meV": 21, "lambda_times_mean_square_phonon_energy_meV2": 120, "phonon_energy_below_which_half_of_lambda_lies_meV": 15, "highest_phonon_energy_meV": 55}, "structure": {"cell": {"a": 4.458, "b": 6.879, "c": 14.848}, "sites": [["Li", "8l", 0, 0.31, 0.3287], ["Pr", "2a", 0, 0, 0], ["Pr", "4j", 0.5, 0, 0.368], ["Ge", "4h", 0, 0.1829, 0.5], ["Ge", "4i", 0, 0, 0.213]], "relaxed_in": "r²SCAN", "starting_structure": "a measured one from the Crystallography Open Database"}, "ground_state": {"method": "r²SCAN", "program": "our DFT code", "energy_above_hull_meV_per_atom": 0, "magnetic_order_without_4f_moments": "none"}, "notes_on_the_results": {"notes": ["With an eighth of the points on the mesh for the Fermi surface, λ comes out 1% lower. The full mesh's density of states is within 3% of the converged one. The phonons' own mesh wasn't refined. The phonons were calculated directly at none of the wavevectors that would double the primitive cell, so an instability there could be missed."]}, "run_times": {"this_property": ["Our DFT code, r²SCAN single point (11 atoms, 48 k-points): 15 s on 4 vCPUs (AMD EPYC).", "Our DFT code, r²SCAN single point (11 atoms, 432 k-points): 24 s on 16 vCPUs (Intel Xeon).", "Our DFT code, r²SCAN relaxation (11 atoms, 200 k-points, 4 steps): 13 s on 16 vCPUs (Intel Xeon).", "Our DFT code, r²SCAN DFPT electron–phonon coupling with its ground state, Boltzmann resistivity and Eliashberg equations (11 atoms, 72 k-points, 9-point q-mesh, 1,944-point fine k- and q-mesh): 32 min on 60 vCPUs (Intel Xeon).", "Together these used 32 vCPU-hours."]}}